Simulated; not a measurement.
{"formula": "Cu4Au", "space_group": "I4/m", "property": "Bader charges", "method": {"name": "r²SCAN, with Bader's analysis of the density", "program": "our DFT code", "known_error": "In our tests on over 100 crystals, our DFT code's and VASP's mean charges of an element differed by 0.01 e in the median, and by about 0.3 e at most, in perchlorates, where our DFT code's match a calculation with all the electrons."}, "notes": ["A Bader charge is not an oxidation state: in a salt it's usually smaller, and in an alloy it also counts how the atoms share the space.", "Our own script averages the atoms' charges, and gives any maximum of the density on a bond between two like atoms of a non-metal or metalloid to those atoms.", "Electrons between the atoms, as in an electride, count as an atom's unless the density has a maximum there.", "The values leave out spin–orbit coupling."], "values": {"mean_charges_e": {"Cu": 0.15, "Au": -0.59}, "mean_basin_volumes_Å3": {"Cu": 11.4, "Au": 18.1}}, "structure": {"cell": {"a": 5.894, "c": 3.669}, "sites": [["Cu", "8h", 0.1926, 0.4042, 0], ["Au", "2a", 0, 0, 0]], "relaxed_in": "r²SCAN", "starting_structure": "a calculated one from the Alexandria database"}, "ground_state": {"method": "r²SCAN", "program": "our DFT code", "energy_above_hull_meV_per_atom": 10, "magnetic_order": "none"}, "run_times": {"this_property": ["Our DFT code, r²SCAN single point with Bader charges (5 atoms, 1,296 k-points): 17 s on 4 vCPUs (AMD EPYC)."]}}